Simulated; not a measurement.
{"formula": "Fe3Pt4Ga", "space_group": "Pmmm", "property": "relaxed structure and formation energy", "method": {"name": "r²SCAN", "program": "our DFT code", "known_error": "On magnetic metals in our tests, it missed measured formation enthalpies by 0.08 eV per atom and volumes by 2% on average. Its competing phases and elements may have used any of our builds. Put on one zero, their energies agreed within 0.13 meV per atom in nine of ten, but about one magnetic run in fifty ended in another state."}, "notes": ["A learned potential took the relaxation's first steps, and DFT finished it. No distortion of lower symmetry was looked for, except any that an order of spins or orbitals brings, so the crystal may be unstable against one.", "The values with spin–orbit coupling rest on a further run, with no atom moved and the spins started along c. All the others leave it out. In our tests on six compounds, our DFT code and VASP differed by 0.01 eV per atom on average in the coupling's effect on the formation energy.", "The hull is built from a list of measured and predicted phases of these elements, in the same method. Most of those were relaxed by a learned potential and then loosely by DFT, which in a few left the potential's cell as it was.", "In our tests the cohesive energies of 22 transition metals missed by 0.4 eV per atom on average, and a compound carries its elements' errors in proportion.", "The states at the Fermi level are averaged over about 0.1 eV.", "A label such as Fe1 counts that element's sites, in the structure's order.", "The formation energy is relative to ferromagnetic bcc Fe, fcc Pt and α-Ga.", "Our list of phases has no other structure of this formula, so none was compared.", "r²SCAN puts the magnetic metals Cr, Fe and Co too low in energy beside many of their compounds, so one that has been made can seem unstable, most of all where that element is among its competing phases. In our tests, the formation energies of CoSb, Co₂P, Zr₂Co, HfCo₂, FeGe, FeSi and Cr₃Si lay about 0.1 to 0.2 eV per atom above measured ones, but those of Pt's alloys with Cr or Fe (CrPt₃, FePt, FePt₃ and Fe₃Pt) lay about as far below.", "r²SCAN can give a metal moments that are too large, or that the real one lacks, and can choose the wrong order."], "structure": {"cell": {"a": 3.683, "b": 3.926, "c": 7.817}, "sites": [["Fe", "1a", 0, 0, 0], ["Fe", "2r", 0, 0.5, 0.2393], ["Pt", "1f", 0.5, 0.5, 0], ["Pt", "1h", 0.5, 0.5, 0.5], ["Pt", "2s", 0.5, 0, 0.2482], ["Ga", "1c", 0, 0, 0.5]], "relaxed_in": "r²SCAN", "before_relaxation": {"source": "a calculated one from the Alexandria database", "space_group": "Pmmm", "cell": {"a": 3.742, "b": 3.917, "c": 7.809}, "sites": [["Fe", "1a", 0, 0, 0], ["Fe", "2r", 0, 0.5, 0.2375], ["Pt", "1f", 0.5, 0.5, 0], ["Pt", "1h", 0.5, 0.5, 0.5], ["Pt", "2s", 0.5, 0, 0.2469], ["Ga", "1c", 0, 0, 0.5]]}}, "values": {"formation_energy_eV_per_atom": -0.402, "energy_above_hull_meV_per_atom": 31, "cohesive_energy_eV_per_atom": 5.35, "band_gap_eV": 0.0, "states_at_fermi_level_per_eV_per_atom": 0.46, "unenhanced_sommerfeld_coefficient_mJ_per_K2_per_mol_of_atoms": 1.09, "density_g_per_cm3": 14.95, "volume_Å3_per_atom": 14.13, "magnetic_order": "ferromagnetic", "kind_of_order_is_decided_in_this_method": true, "net_moment_μB_per_formula_unit": 10.79, "formation_energy_with_spin_orbit_eV_per_atom": -0.383, "band_gap_with_spin_orbit_eV": 0.0, "states_at_fermi_level_with_spin_orbit_per_eV_per_atom": 0.49, "dimensions_of_bonding": 3, "is_polar": false, "nearest_neighbours_Å": {"Fe–Pt": 2.63, "Pt–Ga": 2.69}, "neighbours": {"Fe1": "8 Pt (4 at 2.68 and 4 at 2.69 Å) and 4 Fe at 2.71 Å [cuboctahedron]", "Fe2": "8 Pt (2 at 2.63, 4 at 2.69 and 2 at 2.75 Å), 2 Fe at 2.71 Å and 2 Ga at 2.83 Å [cuboctahedron]", "Pt1": "8 Fe (4 at 2.63 and 4 at 2.69 Å) and 4 Pt at 2.76 Å [cuboctahedron]", "Pt2": "4 Ga at 2.69 Å, 4 Fe at 2.75 Å and 4 Pt at 2.78 Å [cuboctahedron]", "Pt3": "6 Fe (2 at 2.68 and 4 at 2.69 Å), 2 Ga at 2.70 Å and 4 Pt (2 at 2.76 and 2 at 2.78 Å) [cuboctahedron]", "Ga": "8 Pt (4 at 2.69 and 4 at 2.70 Å) and 4 Fe at 2.83 Å [cuboctahedron]"}, "shortest_distances_of_other_pairs_Å": {"Ga–Ga": 3.68}, "lowest_mixture_of_other_formulas": [{"formula": "FePt", "space_group": "P4/mmm", "share_of_atoms": 0.75, "formation_energy_eV_per_atom": -0.341, "structure_is_from": "the Materials Project"}, {"formula": "PtGa", "space_group": "P6_3/mmc", "share_of_atoms": 0.25, "formation_energy_eV_per_atom": -0.708, "structure_is_from": "Alexandria"}], "energy_above_that_mixture_meV_per_atom": 31}, "notes_on_the_results": {"notes": ["The relaxed crystal is itself among the listed phases, one from Alexandria."]}, "run_times": {"relaxation_and_ground_state": ["The learned potential PET-OMat, first guess at the structure, which DFT may not use (8 atoms): 7 s on 4 vCPUs (Intel Xeon).", "Our DFT code, r²SCAN single point, 21 runs: from 7 s (8 atoms, 72 k-points, spin-polarised) to 2.3 min (16 atoms, 192 k-points, spin-polarised, light settings) on 4 vCPUs, summing to 16 min.", "Our DFT code, r²SCAN relaxation, 4 runs (spin-polarised): from 35 s (8 atoms, 800 k-points, 4 steps) to 69 s (8 atoms, 320 k-points, 8 steps) on 4 vCPUs, summing to 3.5 min.", "Our DFT code, r²SCAN relaxation, 3 runs (16 atoms, spin-polarised, 6 steps): from 26 s (160 k-points) to 79 s (400 k-points) on 16 vCPUs, summing to 2.6 min.", "Our DFT code, r²SCAN single point, 2 runs (spin-polarised, light settings): 73 s (16 atoms, 192 k-points) and 3.9 min (8 atoms, 384 k-points) on 4 vCPUs.", "Our DFT code, r²SCAN single point with band energies (8 atoms, 800 k-points, bands at 304 k-points, spin-polarised): 18 s on 16 vCPUs (AMD EPYC).", "Our DFT code, r²SCAN single point with density of states (8 atoms, 160 k-points, 1,280-point k-mesh for the density of states, spin-polarised): 40 s on 4 vCPUs (Intel Xeon 6975P-C).", "Our DFT code, r²SCAN+SOC single point with density of states (8 atoms, 160 k-points, 1,280-point k-mesh for the density of states): 89 s on 16 vCPUs (AMD EPYC).", "Together these used 2.9 vCPU-hours."]}}